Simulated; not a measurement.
{"formula": "Li2UBr6", "space_group": "P-31c", "property": "orbital make-up of the electronic states", "method": {"name": "r²SCAN+rVV10, with Löwdin's projections of the states", "program": "our DFT code", "known_error": "In our tests on 61 crystals, our DFT code and VASP agreed within 0.05 eV on a centre and 1 point on a share nine times in ten, but another choice of orbitals often changes a share by 10 to 60% of itself, and typically moves a centre by 0.1 eV, or by 0.3 for an early metal's d and 0.7 for a metal's p."}, "notes": ["Our DFT code projects the states on free atoms' orbitals, made orthogonal by Löwdin's method, and our own script averages over energy, so counts and shares are approximate.", "A shell's centre is the mean energy of the middle 80% of its filled states, over all its element's atoms, and its marks are the means around their 10% and 90% points. Its count includes its share of the bonds, so a formally empty shell has one too.", "Energies are from the valence-band top, and states are counted down to −12 eV, or −17 for U 6d and Br 4p. A shell may have gaps between its marks, so its centre is a mean and needn't be a level. Weight in a distant band can pull a mark far out, and the centre too.", "In reality the 5f states of U are much changed by spin–orbit coupling and by correlation, which are left out, so their figures are only a rough guide.", "The shares of the highest filled and the lowest empty state are means over any states that are degenerate with them. Those within 0.3 eV can differ, since a flatter band nearby can outweigh that state.", "The rest of the states lies in shells that aren't named, such as most elements' outer s, or in no orbital, as between the atoms. Most metals' empty p shells aren't projected on, so their neighbours' counts and shares take in part of that weight.", "The d shell of U is wide enough to take in part of the neighbours' states, so its weight in the filled states can be too high.", "These states are calculated without spin–orbit coupling, which would split Br 4p.", "The remaining notes are on the crystal's structure and ground state.", "A partly filled 5f shell has several states in r²SCAN, and a calculation can end in one that is up to 0.1 eV per atom above the lowest, with another gap and another ranking of the magnetic orders.", "The ground state's moments on uranium are the spins alone, without the orbital moments that spin–orbit coupling brings. The real moments on uranium, and their order, may be quite different, or they may vanish.", "r²SCAN puts the filled 5f levels of uranium too high and the empty ones too low, so the real gap may be much wider than r²SCAN's, as it was by 1.5 to 2 eV in our tests of three dioxides.", "r²SCAN+rVV10 can choose the wrong magnetic order, or give one to a crystal that really has none."], "caution": "The crystal's structure or ground state is in some doubt; see the notes after the results.", "structure": {"cell": {"a": 6.85, "c": 12.575}, "sites": [["Li", "2a", 0, 0, 0.25], ["Li", "2c", "1/3", "2/3", 0.25], ["U", "2d", "2/3", "1/3", 0.25], ["Br", "12i", 0.0046, 0.3332, 0.127]], "relaxed_in": "r²SCAN+rVV10", "starting_structure": "a calculated one from the Open Quantum Materials Database"}, "values": {"filled_shells": {"U 6d": {"electrons_per_atom": 2.2, "centre_eV": null, "lower_mark_eV": null, "upper_mark_eV": -2.4}, "U 5f": {"electrons_per_atom": 2.9, "centre_eV": -0.75, "lower_mark_eV": -2.5, "upper_mark_eV": 0.0}, "Br 4p": {"electrons_per_atom": 5.4, "centre_eV": -2.62, "lower_mark_eV": -3.8, "upper_mark_eV": -1.7}}, "shares_within_0.3_eV_of_the_valence_band_top_percent": {"U 5f": 89, "Br 4p": 10, "the rest": 1}, "shares_within_0.3_eV_of_the_conduction_band_bottom_percent": {"U 5f": 84, "Br 4p": 14, "the rest": 2}, "shares_of_the_highest_filled_state_percent": {"U 5f": 86, "Br 4p": 14}, "shares_of_the_lowest_empty_state_percent": {"U 5f": 84, "Br 4p": 14, "the rest": 2}, "other_spins_edge_below_the_valence_band_top_eV": 1.5, "other_spins_edge_above_the_conduction_band_bottom_eV": 0.8, "top_and_bottom_have_opposite_spins": false}, "ground_state": {"method": "r²SCAN+rVV10", "program": "our DFT code", "energy_above_hull_meV_per_atom": 0, "magnetic_order": "ferromagnetic", "kind_of_order_is_decided_in_this_method": false}, "notes_on_the_results": {"notes": ["Part of U 6d lies far down, among the s bands, which pull its lower mark down to −14.8 eV, and can pull its centre too, which comes out at −5.01 eV, so neither is given as a value.", "The remaining notes are on the crystal's structure and ground state.", "The magnetic order is undecided, since the lowest states are too close to rank with confidence.", "A distortion to a lower symmetry strains the crystal by up to 0.5% and shifts atoms by up to 0.01 Å, which is averaged out in the structure that is given."]}, "run_times": {"this_property": ["Our DFT code, r²SCAN+rVV10 single point with density of states (36 atoms, 54 k-points, 500-point k-mesh for the density of states, spin-polarised): 18 min on 16 vCPUs (Intel Xeon)."]}}